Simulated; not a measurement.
{"formula": "LaNiNpO6", "space_group": "P-31c", "property": "refractive index and optical absorption", "method": {"name": "r²SCAN+U by independent particles, moved to HSE06's gap, without excitons, local fields, phonons or spin–orbit coupling", "program": "dft", "known_error": "We have no test on magnets, and in our tests on 54 other crystals with direct gaps over 1.2 eV, it missed the refractive index measured below the gap by 3% on average."}, "notes": ["Spin–orbit coupling, which is left out, narrows the band gap by an estimated 0.19 eV, and may move the onsets by as much.", "The onsets share the error of HSE06's gap. In our tests on 44 magnetic insulators of 3d metals, HSE06 missed the measured gap, mostly an edge of absorption, by 0.7 eV on average, and was usually too wide.", "The remaining notes are on the crystal's structure and ground state.", "In our tests on oxides of divalent Mn or Ni, the gap in r²SCAN with a U was mostly too narrow, by up to 1.8 eV.", "With spin–orbit coupling a gap in r²SCAN+U is usually too narrow, so it needn't be nearer the real one than the gap without.", "r²SCAN+U can choose the wrong magnetic order, or give one to a crystal that really has none."], "caution": "The crystal's structure or ground state is in some doubt; see the notes after the results.", "values": {"refractive_index_at_long_wavelengths": 2.17, "electronic_permittivity": 4.72, "refractive_index_at_589_nm": 2.28, "refractive_index_at_589_nm_by_polarisation": {"across c": 2.31, "along c": 2.21}, "birefringence_at_long_wavelengths": 0.081, "birefringence_at_589_nm": 0.105, "abbe_number": null, "onset_of_direct_absorption_at_1_per_μm_eV": 2.55, "onset_above_band_gap_eV": 0.03, "onset_of_direct_absorption_at_10_per_μm_eV": 3.43, "direct_absorption_at_589_nm_per_μm": 0, "efficiency_of_an_ideal_solar_cell_0.5_μm_thick_by_direct_absorption_percent": 6.6}, "structure": {"cell": {"a": 5.295, "c": 10.605}, "sites": [["La", "2b", 0, 0, 0], ["Ni", "2c", "1/3", "2/3", 0.25], ["Np", "2d", "2/3", "1/3", 0.25], ["O", "12i", 0.0077, 0.3643, 0.6432]], "relaxed_in": "r²SCAN+U (U = 2.4 eV on Ni)", "starting_structure": "a calculated one from the Alexandria database"}, "ground_state": {"method": "r²SCAN+U", "program": "dft", "energy_above_hull_meV_per_atom": 31, "magnetic_order": "antiferromagnetic", "kind_of_order_is_decided_in_this_method": false}, "notes_on_the_results": {"notes": ["Every transition is moved up by 1.62 eV, which makes the least direct gap 2.53 eV, as in HSE06. That is also its band gap, to within 0.02 eV.", "The transition across r²SCAN+U's least direct gap, at M, is forbidden or nearly so: its Kane energy 2|p|²/m is under 0.01 eV. No transition at that point up to 3.0 eV higher has a mean Kane energy of 1 eV.", "Up to 10 eV, the mean ε₂, smoothed by 0.1 eV, has 6 peaks, of which the lowest in energy and the most prominent are 3.2 at 3.7 eV, 3.8 at 4.3 eV, 2.9 at 4.9 eV and 5.3 at 8.7 eV.", "The mean index rises by 0.1511 from 656 to 486 nm, for an Abbe number of 8.5, which doesn't count, since the crystal absorbs at or near those wavelengths.", "Sunlight (AM1.5G) offers 6.0 mA/cm² above the band gap of 2.52 eV, of which a film 500 nm thick on a mirror, with no reflection at its front, absorbs 3.3. With only the radiative loss of a perfect absorber with that gap, a film's efficiency would be 6.6%. That is as uncertain as the absorption near the edge.", "The shift exceeds the gap that it corrects, so the strength of the absorption near the edge is uncertain. Where that absorption is strong, the index is uncertain too, even at long wavelengths. In a magnet one shift for all transitions is crude, and those within an ion's own shell, which colour many such crystals, are missing. If p, d or f levels of Np form a band edge, spin–orbit coupling mixes them, which can brighten a weak or forbidden transition, though not one that parity forbids. r²SCAN+U misplaces the f levels of La and Np, so the transitions from or to them are unreliable.", "The remaining notes are on the crystal's structure and ground state.", "The magnetic order is undecided, since the lowest states are too close to rank with confidence."]}, "run_times": {"this_property": ["HSE06 single point (18 atoms, 32 k-points, spin-polarised): 3.0 min on 16 vCPUs (Intel Xeon).", "r²SCAN+U single point with independent-particle optics, 2 runs (18 atoms, 196 k-points, spin-polarised): 64 s (1 k-point for the optics, 82 empty bands) and 16 min (113 empty bands, k·p interpolation between the k-points) on 16 vCPUs (Intel Xeon).", "Together these used 5.3 vCPU-hours."]}}